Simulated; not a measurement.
{"formula": "Cd4SeS3", "space_group": "Pmn2_1", "property": "Raman spectrum", "method": {"name": "harmonic modes at Γ, from force constants by displacements in r²SCAN+rVV10, and Born charges and Raman tensors by perturbation theory in r²SCAN, with Placzek's formula for a powder's areas at 532 nm and 300 K, off resonance", "program": "The DFT code, with our own scripts for the modes, their symmetries and their areas", "known_error": "In our tests on 40 insulators, half of 110 measured Raman lines were met within 1.4%, and nine in ten within 7%; the line of largest area was the one that is measured strongest in 8 of 10 crystals (whose spectra we took from memory), and no efficiency was set against a measured one."}, "notes": ["Strongest means of largest area. Widths aren't calculated, and a narrow line may stand taller.", "Only a few kinds of bond are examined in naming a mode's motion, so it may also stretch others.", "Polar modes are given at their transverse frequencies, with only the Raman area that is scattered within about 15 cm⁻¹ of those. Their longitudinal and oblique waves scatter at other frequencies, and are left out of the lines, the total and the shares.", "Stability away from Γ wasn't calculated.", "The remaining notes are on the crystal's structure and ground state.", "The gap in r²SCAN+rVV10 is typically 20 to 30% too narrow, by our tests."], "caution": "Some of these results are doubtful; see the notes after them.", "values": {"lines_allowed_by_symmetry": 45, "strongest_line_cm-1": 245, "strongest_line_percent_of_area": 15, "strongest_line_efficiency_1e-9_per_cm_per_sr": 28, "total_efficiency_1e-9_per_cm_per_sr": 190, "lines": [{"frequency_cm-1": 35, "symmetry": "A2", "area_percent_of_strongest": null, "kinetic_energy_and_motion": "Cd 72%, Se 21%"}, {"frequency_cm-1": 37, "symmetry": "A1", "area_percent_of_strongest": null, "kinetic_energy_and_motion": "Cd 76%"}, {"frequency_cm-1": 38, "symmetry": "A2", "area_percent_of_strongest": null, "kinetic_energy_and_motion": "Cd 82%, S 16%"}, {"frequency_cm-1": 47, "symmetry": "B1", "area_percent_of_strongest": null, "kinetic_energy_and_motion": "Cd 81%"}, {"frequency_cm-1": 52, "symmetry": "B2", "area_percent_of_strongest": 1, "kinetic_energy_and_motion": "Cd 76%, Se 20%"}, {"frequency_cm-1": 55, "symmetry": "A2", "area_percent_of_strongest": 2, "kinetic_energy_and_motion": "Cd 86%"}, {"frequency_cm-1": 56, "symmetry": "A1", "area_percent_of_strongest": 2, "kinetic_energy_and_motion": "Cd 81%"}, {"frequency_cm-1": 57, "symmetry": "B1", "area_percent_of_strongest": 5, "kinetic_energy_and_motion": "Cd 86%"}, {"frequency_cm-1": 57, "symmetry": "B2", "area_percent_of_strongest": "<1", "kinetic_energy_and_motion": "Cd 83%"}, {"frequency_cm-1": 65, "symmetry": "A1", "area_percent_of_strongest": 2, "kinetic_energy_and_motion": "Cd 84%"}, {"frequency_cm-1": 65, "symmetry": "A2", "area_percent_of_strongest": "<1", "kinetic_energy_and_motion": "Cd 89%"}, {"frequency_cm-1": 65, "symmetry": "B2", "area_percent_of_strongest": "<1", "kinetic_energy_and_motion": "Cd 86%"}, {"frequency_cm-1": 68, "symmetry": "A1", "area_percent_of_strongest": 4, "kinetic_energy_and_motion": "Cd 89%"}, {"frequency_cm-1": 69, "symmetry": "B1", "area_percent_of_strongest": "<1", "kinetic_energy_and_motion": "Cd 89%"}, {"frequency_cm-1": 114, "symmetry": "B2", "area_percent_of_strongest": "<1", "kinetic_energy_and_motion": "Cd 90%"}, {"frequency_cm-1": 116, "symmetry": "A2", "area_percent_of_strongest": "<1", "kinetic_energy_and_motion": "Cd 88%"}, {"frequency_cm-1": 124, "symmetry": "B2", "area_percent_of_strongest": "<1", "kinetic_energy_and_motion": "Cd 90%"}, {"frequency_cm-1": 130, "symmetry": "A1", "area_percent_of_strongest": 94, "kinetic_energy_and_motion": "Cd 100%"}, {"frequency_cm-1": 132, "symmetry": "B2", "area_percent_of_strongest": "<1", "kinetic_energy_and_motion": "Cd 95%"}, {"frequency_cm-1": 135, "symmetry": "B1", "area_percent_of_strongest": "<1", "kinetic_energy_and_motion": "Cd 100%"}, {"frequency_cm-1": 140, "symmetry": "A1", "area_percent_of_strongest": 5, "kinetic_energy_and_motion": "Cd 100%"}, {"frequency_cm-1": 176, "symmetry": "A1", "area_percent_of_strongest": 50, "kinetic_energy_and_motion": "Se 71%, Cd 27%; stretches Cd–Se"}, {"frequency_cm-1": 179, "symmetry": "B2", "area_percent_of_strongest": 3, "kinetic_energy_and_motion": "Se 71%, Cd 29%; stretches Cd–Se"}, {"frequency_cm-1": 180, "symmetry": "B1", "area_percent_of_strongest": 20, "kinetic_energy_and_motion": "Se 71%, Cd 28%; stretches Cd–Se"}, {"frequency_cm-1": 181, "symmetry": "A1", "area_percent_of_strongest": 22, "kinetic_energy_and_motion": "Se 73%, Cd 26%; stretches Cd–Se"}, {"frequency_cm-1": 182, "symmetry": "B2", "area_percent_of_strongest": 16, "kinetic_energy_and_motion": "Se 66%, Cd 32%; stretches Cd–Se"}, {"frequency_cm-1": 184, "symmetry": "A2", "area_percent_of_strongest": 23, "kinetic_energy_and_motion": "Se 68%, Cd 31%; stretches Cd–Se"}, {"frequency_cm-1": 245, "symmetry": "A1", "area_percent_of_strongest": 100, "kinetic_energy_and_motion": "S 82%; stretches Cd–S"}, {"frequency_cm-1": 249, "symmetry": "B1", "area_percent_of_strongest": 49, "kinetic_energy_and_motion": "S 81%, Cd 16%; stretches Cd–S"}, {"frequency_cm-1": 251, "symmetry": "B2", "area_percent_of_strongest": 49, "kinetic_energy_and_motion": "S 80%, Cd 17%; stretches Cd–S"}, {"frequency_cm-1": 251, "symmetry": "A2", "area_percent_of_strongest": 43, "kinetic_energy_and_motion": "S 83%, Cd 17%; stretches Cd–S"}, {"frequency_cm-1": 256, "symmetry": "A1", "area_percent_of_strongest": 62, "kinetic_energy_and_motion": "S 85%; stretches Cd–S"}, {"frequency_cm-1": 259, "symmetry": "A2", "area_percent_of_strongest": "<1", "kinetic_energy_and_motion": "S 87%; stretches Cd–S"}, {"frequency_cm-1": 260, "symmetry": "B2", "area_percent_of_strongest": 5, "kinetic_energy_and_motion": "S 87%; stretches Cd–S"}, {"frequency_cm-1": 266, "symmetry": "B1", "area_percent_of_strongest": "<1", "kinetic_energy_and_motion": "S 90%; stretches Cd–S"}, {"frequency_cm-1": 272, "symmetry": "A2", "area_percent_of_strongest": 4, "kinetic_energy_and_motion": "S 88%; stretches Cd–S"}, {"frequency_cm-1": 274, "symmetry": "B1", "area_percent_of_strongest": 2, "kinetic_energy_and_motion": "S 92%; stretches Cd–S"}, {"frequency_cm-1": 277, "symmetry": "A1", "area_percent_of_strongest": 2, "kinetic_energy_and_motion": "S 96%; stretches Cd–S"}, {"frequency_cm-1": 284, "symmetry": "A2", "area_percent_of_strongest": 25, "kinetic_energy_and_motion": "S 88%; stretches Cd–S"}, {"frequency_cm-1": 284, "symmetry": "B2", "area_percent_of_strongest": 2, "kinetic_energy_and_motion": "S 93%; stretches Cd–S"}, {"frequency_cm-1": 284, "symmetry": "A1", "area_percent_of_strongest": 11, "kinetic_energy_and_motion": "S 93%; stretches Cd–S"}, {"frequency_cm-1": 285, "symmetry": "B1", "area_percent_of_strongest": 9, "kinetic_energy_and_motion": "S 89%; stretches Cd–S"}, {"frequency_cm-1": 289, "symmetry": "B2", "area_percent_of_strongest": 3, "kinetic_energy_and_motion": "S 95%; stretches Cd–S"}, {"frequency_cm-1": 291, "symmetry": "A1", "area_percent_of_strongest": 12, "kinetic_energy_and_motion": "S 91%; stretches Cd–S"}, {"frequency_cm-1": 295, "symmetry": "B2", "area_percent_of_strongest": 30, "kinetic_energy_and_motion": "S 92%; stretches Cd–S"}], "optical_modes_by_where_symmetry_allows_them": {"Raman": "10A2", "Raman and infrared": "13A1 + 9B1 + 13B2"}, "mean_electronic_permittivity": 5.63}, "structure": {"cell": {"a": 8.371, "b": 7.25, "c": 6.812}, "sites": [["Cd", "2a", 0, 0.163, 0], ["Cd", "2a", 0, 0.8217, 0.4838], ["Cd", "4b", 0.2439, 0.6624, 0.9828], ["Se", "2a", 0, 0.1649, 0.6116], ["S", "2a", 0, 0.8295, 0.1113], ["S", "4b", 0.2491, 0.3342, 0.1104]], "relaxed_in": "r²SCAN+rVV10", "starting_structure": "a calculated one from the Alexandria database"}, "ground_state": {"method": "r²SCAN+rVV10", "program": "dft", "energy_above_hull_meV_per_atom": 2, "magnetic_order": "none"}, "notes_on_the_results": {"notes": ["Its lines under 50 cm⁻¹ aren't counted among the strongest, in the shares or in the efficiencies. They lie close to the laser's own line, and their areas go nearly as the inverse square of an unsure frequency. As calculated, and in percent of the strongest line above 50 cm⁻¹, those areas are 21 at 35, 112 at 37, 92 at 38 and 1 at 47 cm⁻¹.", "The line at 130 cm⁻¹ is 94% as strong as the strongest, so a small error could make them change places.", "In the vibration at 245 cm⁻¹, with the largest move of an atom taken as 0.1 Å, the first-order changes of length include −0.06 to +0.12 Å for Cd–S (2.53 to 2.54 Å long) and −0.02 to +0.01 Å for Cd–Se (2.63 to 2.65 Å long).", "For the three strongest lines above 50 cm⁻¹, the sites with at least 15% of the kinetic energy are: S2 (54%) and S1 (28%) in the A1 line at 245 cm⁻¹; Cd3 (53%), Cd2 (24%) and Cd1 (23%) in the A1 line at 130 cm⁻¹; S2 (48%) and S1 (37%) in the A1 line at 256 cm⁻¹. An element's sites are numbered in the structure's order.", "With a least direct gap of only 1.46 eV in r²SCAN+rVV10, the Raman strengths are rough, and in our test a gap of 1.2 eV gave ZnO the wrong strongest line. They grow fast as a gap narrows, so any error in the gap shows in them, and a laser of 2.33 eV that is near the real gap, or above it, gives other strengths, by resonance."]}, "run_times": {"this_property": ["r²SCAN+rVV10 finite-difference Γ-point phonons with their ground state (16 atoms, 72 k-points): 4.0 min on 16 vCPUs (AMD EPYC).", "r²SCAN DFPT permittivity and Born charges with their ground state (16 atoms, 72 k-points, further k-points of its own for the field's response): 4.4 min on 16 vCPUs (Intel Xeon).", "r²SCAN DFPT Raman tensors and χ⁽²⁾ with their ground state (16 atoms, 48 k-points, 180-point k-mesh for the density and further k-points of its own for the field's response): 13 min on 16 vCPUs (AMD EPYC).", "Together these used 5.6 vCPU-hours."]}}